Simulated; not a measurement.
{"property": "adsorption energy", "adsorbate": "NH2", "adsorbate_name": "amino radical", "adsorbate_formula": "H2N", "surface": "bare rutile GeO₂(110)", "series": ["Adsorption of NHx on bare rutile GeO₂(110), changing the number of H", "Adsorption of the radicals CH3, NH2, OH and F on bare rutile GeO₂(110), changing the element", "Adsorption of NH2 on the bare (110) faces of rutile oxides, changing the metal"], "definition": "The energy of the slab with one adsorbate, less those of the relaxed clean slab and the free adsorbate, so that a negative one means binding. It has no zero-point, thermal or spin–orbit term.", "method": "Plane-wave PAW DFT, with a dipole correction and Gaussian smearing of 0.01 eV, extrapolated to none. r²SCAN+rVV10 relaxed the slabs at a cutoff of 570 eV with the Γ point. rev-vdW-DF2, RPBE-D3, HSE06-D3 and ωB97M-V are self-consistent single points on those structures, at 510 eV (570 for ωB97M-V). D3 is the dftd3 library's, with zero damping for RPBE and Becke–Johnson damping for HSE06. The free adsorbate is in a box, at Γ. The DFT code's cutoffs are the middle of a smooth edge, and its single points have its search for lower electronic states. Its runs with the adsorbate are spin-polarised, with the total moment held.", "slab": "The slab was cut from the bulk crystal, with 4 trilayers, of which the lowest 2 are held. Its back is bare and relaxed. Its cell has 96 O and 48 Ge, and one adsorbate on one side, which is 0.93 per nm².", "search": "The learned potential PET-MAD with D3 proposed poses from 80 starts and 24 further moves. DFT took a few steps in 7 trials, and went on to relax 2. The search was for the whole molecule, and didn't look for its reactions, whose products may lie much lower. Starts were put in contact, so a barrier may lie between the gas and a structure here.", "known_errors": "Against 25 measured energies of small molecules on bare MgO, TiO₂ and ZnO, r²SCAN+rVV10 passed our check. It missed them by 0.12 eV on average (20% of their mean), always binding too strongly, and changes between like cases by 0.08 eV (23%). The other methods' errors in the energies were 9% in rev-vdW-DF2, 17% in RPBE-D3, 24% in HSE06-D3 and 19% in ωB97M-V. None of those adsorbates was a radical or a reactive fragment, so this case counts as unchecked. In 76 adsorptions of molecules on silicon and, less often, its oxide and nitride, mostly weak ones, the mean differences from our values corrected to CCSD(T) were 8% (0.05 eV) for r²SCAN+rVV10, 10% for rev-vdW-DF2, 12% for ωB97M-V, 15% for RPBE-D3 and 17% for HSE06-D3. In 70 random cases, two searches that were at least as thorough as this one differed by over 0.05 eV in five (by up to 1.2 eV, or about 50%), and in a sixth only one of them found a minimum with the molecule whole. So a lower structure is missed in a few per cent or more. In 25 cases, 1.3 to 2 times the area moved the energy by 0.02 eV on average (1%), and 0.19 at most. In 27 cases on nine crystalline faces, a slab half as thick again moved it by 0.01 eV on average (1%) and 0.08 at most, but on rutile TiO₂(110) the thickness moved it by up to 0.3 eV (12%).", "notes": ["Binding on this face changes with the number of layers. On the bare slab, split water is bound about 0.1 eV (7%) more weakly than with five or six."], "adsorption_energy_eV": {"r²SCAN+rVV10": -1.7, "rev-vdW-DF2": -1.52, "RPBE-D3": -1.34, "HSE06-D3": -1.61, "ωB97M-V": -1.64}, "agreement": "The 5 functionals agree on the sign. They span 0.36 eV, or 21% of r²SCAN+rVV10's value.", "in_r²SCAN+rVV10": {"geometry": {"about": "A bond here is a distance within 0.4 Å of the sum of two covalent radii, or 0.3 Å with H.", "binding": "Its N is bonded to 1 Ge of the surface.", "bonds_to_the_surface": {"adsorbate N (which had bonds to 2 H) to surface Ge (which had bonds to 5 O)": {"ang": [1.99], "bond_index_ICOBI": [0.51]}}, "height_of_its_lowest_N_over_the_outermost_O_ang": 0.67, "its_most_changed_bonds_free_and_adsorbed_ang": {"N–H": [[1.026, 1.023], [1.026, 1.023]]}, "angles_free_and_adsorbed_deg": {"at its bonded N": [[102.8], [117.9]]}, "largest_move_in_the_slab_but_for_H_ang": {"Ge": 0.14}, "shortest_distance_to_its_periodic_images_ang": 9.7}, "parts_of_the_energy_eV": {"straining_the_slab": 0.36, "straining_the_adsorbate": 0.14, "joining_the_two_in_those_shapes": -2.2}, "rVV10's_term_within_the_whole_eV": -0.17, "bader_charges_e": {"net_on_the_adsorbate's_atoms": 0.12, "at_its_closest_bonds_before_and_after": {"adsorbate N (which had bonds to 2 H)": [-0.67, -0.84], "surface Ge (which had bonds to 5 O)": [2.53, 2.56]}}, "dipole_of_the_free_adsorbate_debye": 1.77, "shift_of_the_vacuum_level_on_adsorption_eV": -0.92, "moments_muB": {"free_adsorbate": 1.0, "clean_slab": 0.0, "slab_with_the_adsorbate": 1.0, "of_which_on_the_adsorbate_by_hirshfeld": 0.9}, "vibrations": {"about": "Harmonic and unscaled. The slab is fixed but for atoms bonded to the adsorbate (unless 6.5 or more times as heavy as their partner), so some modes are partly the slab's. The zero-point change is with all of it fixed. The adsorbed list has only modes with over 12% of their kinetic energy on the adsorbate. Modes against the surface are rough, and those under 100 cm⁻¹ aren't listed.", "free_per_cm": [3455, 3361, 1531], "adsorbed_per_cm": [3517, 3374, 1422, 693, 661, 442, 281, 245, 163], "change_of_zero_point_energy_on_adsorption_eV": 0.14}, "structure": {"about": "In Å, from the slab's nearest atom, with z along the outward normal.", "cell_ang": [[10.619, 0.0, 0.0], [3.333, 10.083, 0.0], [0.0, 0.0, 29.0]], "adsorbate": ["N 0.00 0.00 1.99", "H -0.52 0.72 2.51", "H 0.51 -0.70 2.52"], "nearest_atoms_of_the_slab": ["Ge 0.00 0.00 0.00", "O -1.78 2.46 1.31", "O 1.78 -2.46 1.31", "O 0.52 1.82 0.09", "O -1.89 0.08 0.09", "O 1.89 -0.08 0.09", "O -0.52 -1.82 0.09", "Ge -0.64 3.35 0.23", "Ge -2.98 1.66 0.23", "Ge 2.98 -1.66 0.23", "Ge 0.64 -3.35 0.23", "Ge 2.34 1.69 -0.18", "Ge -2.34 -1.69 -0.18", "O 0.50 4.20 1.32", "O -4.14 0.84 1.32", "O 4.14 -0.84 1.32", "O -0.50 -4.20 1.32", "O 0.00 0.00 -1.88"]}}, "orbital_levels_from_the_vacuum_eV": {"about": "A thin slab's edges differ from a thick crystal's, and may be those of either face. An empty level within 1.2 eV of the vacuum is left out.", "r²SCAN+rVV10": {"clean_slab_over_the_whole_zone": {"highest_filled": -8.26, "lowest_empty": -5.97}, "free_adsorbate": {"highest_filled": -7.51, "lowest_empty": -3.56}, "with_the_adsorbate_on_the_mesh": {"highest_filled": -7.37, "lowest_empty": -6.3, "shares_of_those_on_the_adsorbate": [0.0, 0.88]}}, "HSE06": {"clean_slab_over_the_whole_zone": {"highest_filled": -9.12, "lowest_empty": -5.63}, "free_adsorbate": {"highest_filled": -8.4, "lowest_empty": -3.23}, "with_the_adsorbate_on_the_mesh": {"highest_filled": -8.21, "lowest_empty": -5.88, "shares_of_those_on_the_adsorbate": [0.0, 0.89]}}}, "runs_below": "They are those on the slab with its adsorbate, and any that ran out of memory. The references' had like inputs, and are left out with their warnings. The first steps were stopped after six on purpose, which the DFT code can call a failure.", "run_times": ["search for poses with the learned potential PET-MAD-S 1.6.0 and D3 (147 atoms): 1,470 s on 16 vCPUs (Intel Xeon).", "r²SCAN+rVV10 first steps from several poses in the DFT code, 2 runs (147 atoms): 688 to 1,054 s each on 8 vCPUs (AMD EPYC, Intel Xeon).", "r²SCAN+rVV10 relaxation, 2 runs (147 atoms): 118 to 124 s each on 8 vCPUs (AMD EPYC, Intel Xeon).", "r²SCAN+rVV10 forces at displaced structures, for vibrations, in the DFT code (147 atoms): 1,333 s on 8 vCPUs (AMD EPYC).", "r²SCAN+rVV10 single point (147 atoms): 523 s on 8 vCPUs (Intel Xeon).", "rev-vdW-DF2 and RPBE single points (147 atoms): 224 s on 8 vCPUs (AMD EPYC).", "HSE06 single point (147 atoms): 832 s on 8 vCPUs (AMD EPYC).", "run in the DFT code that needed more memory: 1,222 s on 8 vCPUs (Intel Xeon).", "ωB97M-V single point (147 atoms): 1,597 s on 16 vCPUs (AMD EPYC)."]}